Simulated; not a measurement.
{"property": "migration barrier, by several methods", "host": "GaN", "host_structure": "wurtzite", "defect": "interstitial Sb", "charge": -1, "unpaired_electrons": 0, "definition": "The highest point of the lowest path that was found on which the guest can travel without end in at least one direction, counted from the defect's lowest form (a form is a relaxed local minimum), at a fixed charge and spin. As for diffusion in equilibrium, the path needn't pass through that form, though a guest that starts there has to get out of it first. The guest may take a host atom's site while that atom stays beside it (within 3.3 Å for the lowest form, unless the path has a lower one, and about 4.7 Å on the way, or 0.3 Å more in the larger cell). It leaves out the energy to form the defect, and any trapping at others. That path is r²SCAN's, for travel within the (0 0 1) plane. A rough first look in r²SCAN tried the charges +5, +3, +1 and −1. This one was taken as the lowest of those over part of the gap. It needn't be the stable one at a given Fermi level.", "in_every_method": "The structures are r²SCAN's, in fixed supercells on the host's r²SCAN lattice, and the other methods' values are at those. A method shares the doubts of those that it builds on. There is no zero-point, thermal or spin–orbit term, and the two functionals have no added dispersion term. The values are for supercells with no spin polarisation, and a state with opposite moments on two parts of the defect can be lower. A charged cell has a uniform background, and no correction, which would nearly cancel in a barrier.", "check_against_measurements": "Only the two functionals were set against measurements of anything like this defect. The search can miss a lower form or path, which no later method would mend, and a measured barrier can include trapping or be along a harder direction.", "methods": [{"method": "r²SCAN", "program": "dft", "how": "Plane-wave PAW DFT, on the host's r²SCAN lattice, with the supercell fixed and all atoms free. Forms were relaxed from many starts and joined by climbing-image elastic bands, in r²SCAN at 420 eV, in 96 sites with one mean-value k-point. The search then went on from its low forms and hops in 300 sites with one mean-value k-point. In all it took 319 relaxations and 243 bands in r²SCAN. r²SCAN's barrier is from single points on the deciding structures, at 520 eV with 2×2×2 k-points. Those runs were made earlier, and aren't among the times below.", "known_error": "It missed 10 loosely measured barriers of interstitials, most in nitrides, by 0.43 eV on average (at worst 1.15 too low).", "doubts": ["Some of these results are doubtful; see the notes after them."], "barrier_eV": 2.16, "notes_on_the_results": {"doubts": ["In r²SCAN a form with the displaced host atom further from the guest, or the host further rearranged, lies up to 0.3 eV below the lowest compact form. It isn't the zero here, so the barrier may be too low by that much, or the defect may break up before it travels."]}}, {"method": "HSE06", "program": "dft", "how": "r²SCAN's value, plus the change from r²SCAN to HSE06 in self-consistent single points, in 96 sites at 520 eV with one mean-value k-point.", "known_error": "With its own structures it did about as well as r²SCAN on those.", "barrier_eV": 2.31}, {"method": "RPA+ on r²SCAN's orbitals", "program": "dft", "how": "r²SCAN's value, plus the change from r²SCAN to exact exchange with random-phase correlation and a local short-range correction, evaluated once on r²SCAN's orbitals. That is for the whole cell of 96 sites at 500 eV, without the cores' correlation, at the one k-point (½, ½, 0).", "known_error": "It wasn't checked on this sort of defect, and was no nearer than r²SCAN to other guests' measured barriers. Another k-point moved its change by up to 0.24 eV in a test with a small gap, and by 0.03 or less in four others.", "barrier_eV": 2.0, "each_run_with_its_scf": ["32.8 minutes on 32 vCPUs, with 27 GiB", "32.4 minutes on 32 vCPUs, with 27 GiB"]}, {"method": "RPA+ on HSE06's orbitals", "program": "dft", "how": "HSE06's value, plus the change from HSE06 to exact exchange with random-phase correlation and a local short-range correction, evaluated once on HSE06's orbitals. That is for the whole cell of 96 sites at 500 eV, without the cores' correlation, at the one k-point (½, ½, 0).", "known_error": "It wasn't checked on this sort of defect, and was no nearer than r²SCAN to other guests' measured barriers. Other k-points moved its change by up to 0.05 eV in five hops in Si and Ge.", "barrier_eV": 2.04, "each_run_with_its_scf": ["40.6 minutes on 32 vCPUs, with 35 GiB", "43.7 minutes on 32 vCPUs, with 35 GiB"]}, {"method": "CCSD(T) embedded in RPA+", "program": "dft", "how": "The value in RPA+ on HSE06's orbitals, plus the change when coupled cluster with singles, doubles and perturbative triples replaces it for a region around the defect, in the same cell and at the same k-point. It keeps about 8 to 11 virtual natural orbitals for each occupied one, with an MP2 correction for more. The rest of the crystal stays in RPA+.", "known_error": "It wasn't checked on this sort of defect, and was no nearer than r²SCAN to other guests' measured barriers. A larger region or more virtual orbitals moved it by up to 0.03 eV in five simple closed-shell hops.", "why_null": "It wasn't run, since a region of whole shells, with all the nearest neighbours of the atoms that change, would have over about 48 occupied orbitals, the limit that was set for these machines' memory.", "barrier_eV": null}], "structures": {"about": "r²SCAN's places in the smaller cell, in Å, of the atoms near the change, at the minimum and then at the saddle, where like atoms are paired by nearness. The saddle needn't lie beside the minimum, so the arrows needn't show a single hop, and an atom's periodic image may be nearer to the guest than the place that is shown.", "unit_cell_ang": [[3.183, 0.0, 0.0], [-1.591, 2.757, 0.0], [0.0, 0.0, 5.183]], "supercell_ang": [[0.0, 0.0, -10.367], [9.549, -5.513, 0.0], [-9.549, -5.513, 0.0]], "atoms": ["Sb 0.00 0.00 0.00 → -0.76 1.07 -0.03", "N -1.06 -2.90 -0.38 → 0.08 -0.92 -0.25", "N -2.27 -2.37 0.13 → -1.63 -2.86 0.05", "Ga 0.03 2.25 0.80 → 0.65 2.39 1.17", "Ga -3.39 -3.62 0.77 → -3.19 -3.64 0.72", "Ga -1.41 -2.67 -2.14 → -1.51 -2.65 -1.89", "Ga 0.25 -3.61 0.66 → 0.08 -3.52 0.66", "Ga -2.01 -0.78 0.96 → -1.68 -1.08 0.74", "N 1.65 2.94 0.04 → 1.93 3.10 0.04", "Ga 1.98 -1.01 0.81 → 1.69 -0.96 0.67", "N 0.07 2.04 2.74 → 0.19 2.10 2.95", "N -1.57 3.01 0.05 → -1.78 3.15 -0.06", "Ga 0.07 0.10 -2.38 → 0.08 0.02 -2.10", "N 1.87 -2.76 0.02 → 1.78 -2.82 0.07", "Ga -3.11 2.03 0.70 → -3.13 1.92 0.69", "Ga 1.69 2.90 3.32 → 1.83 2.99 3.45", "N -4.92 -2.66 0.07 → -4.70 -2.69 0.05", "N 0.21 -3.62 -2.69 → 0.09 -3.55 -2.53", "Ga 1.70 4.72 0.69 → 1.71 4.89 0.69", "Ga 3.13 1.91 0.70 → 3.32 1.91 0.68", "N -3.35 0.26 0.06 → -3.29 -0.03 0.05", "Ga -1.49 2.89 -1.90 → -1.51 2.90 -1.97", "Ga 1.71 -2.65 -1.93 → 1.67 -2.64 -1.87", "N 0.14 -5.45 0.04 → 0.07 -5.37 0.06", "N 1.75 -0.85 -2.68 → 1.73 -0.83 -2.62", "N -1.58 -0.83 -2.75 → -1.57 -0.86 -2.65", "N 0.08 2.03 -2.67 → 0.13 2.01 -2.70", "N -3.12 -5.36 0.05 → -3.20 -5.40 0.05", "N 1.68 4.72 2.64 → 1.69 4.76 2.66", "Ga -4.80 -0.84 0.68 → -4.80 -0.89 0.70", "N -3.18 -3.60 2.71 → -3.12 -3.57 2.67", "Ga -1.51 4.83 0.67 → -1.56 4.82 0.70", "Ga -1.55 2.92 3.31 → -1.54 2.92 3.29", "N 3.23 1.95 2.65 → 3.28 1.96 2.65", "N -3.11 -3.56 -2.59 → -3.11 -3.57 -2.54", "Ga 0.09 0.13 3.23 → 0.07 0.13 3.23", "Ga -4.67 -2.65 -1.86 → -4.68 -2.64 -1.89", "Ga 0.10 -5.38 -1.90 → 0.07 -5.38 -1.89", "Ga -3.08 0.07 -1.87 → -3.10 0.10 -1.89", "N 0.08 -3.55 2.60 → 0.09 -3.55 2.63", "Ga -1.55 -2.68 3.23 → -1.51 -2.69 3.30", "Ga 1.67 2.87 -1.91 → 1.66 2.88 -1.91", "N -1.60 -0.78 2.85 → -1.53 -0.86 2.67", "N 1.74 -0.83 2.73 → 1.67 -0.79 2.62"]}, "run_times": ["r²SCAN single point, in the DFT code, 2 runs (97 atoms): 13 to 15 s each on 16 vCPUs (AMD EPYC).", "HSE06 single point, in the DFT code, 2 runs (97 atoms): 64 to 69 s each on 16 vCPUs (AMD EPYC).", "RPA+ single point on r²SCAN's orbitals, in the DFT code, 2 runs (97 atoms): 1,948 to 1,969 s each on 32 vCPUs (AMD EPYC).", "RPA+ single point on HSE06's orbitals, in the DFT code, 2 runs (97 atoms): 2,439 to 2,622 s each on 32 vCPUs (AMD EPYC)."]}